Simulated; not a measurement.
{"formula": "In3SbTe6", "space_group": "P2_1/m", "property": "relaxed structure and formation energy", "method": {"name": "r²SCAN+rVV10", "program": "dft", "known_error": "On crystals of molecules or chains in our tests, it missed measured formation enthalpies by 0.07 eV per atom and volumes by 3% on average. Its competing phases and elements may have used any of our builds. Put on one zero, their energies agreed within 0.13 meV per atom in nine of ten, but about one magnetic run in fifty ended in another state."}, "notes": ["The values with spin–orbit coupling rest on a further run, with no atom moved. All the others leave it out.", "The hull is built from a list of measured and predicted phases of these elements, in the same method. Most of those were relaxed by a learned potential and then loosely by DFT, which in a few left the potential's cell as it was.", "A label such as In1 counts that element's sites, in the structure's order.", "The formation energy is relative to fcc In, rhombohedral Sb and trigonal Te.", "Our list of phases has no other structure of this formula, so none was compared.", "Without spin–orbit coupling, a narrow gap in r²SCAN+rVV10 of a compound of Sb, Te, Hg or Tl can be too wide as well as too narrow."], "caution": "Some of these results are doubtful; see the notes after them.", "structure": {"cell": {"a": 12.422, "b": 4.244, "c": 13.795, "beta": 116.33}, "sites": [["In", "2e", 0.0481, 0.25, 0.3363], ["In", "2e", 0.2968, 0.25, 0.0621], ["In", "2e", 0.649, 0.25, 0.6885], ["Sb", "2e", 0.2598, 0.25, 0.7575], ["Te", "2e", 0.0604, 0.25, 0.8132], ["Te", "2e", 0.2974, 0.25, 0.4362], ["Te", "2e", 0.4969, 0.25, 0.2756], ["Te", "2e", 0.6335, 0.25, 0.0516], ["Te", "2e", 0.8449, 0.25, 0.897], ["Te", "2e", 0.8662, 0.25, 0.4078]], "relaxed_in": "r²SCAN+rVV10", "before_relaxation": {"source": "a calculated one from the Alexandria database", "space_group": "P2_1/m", "cell": {"a": 12.595, "b": 4.286, "c": 14.174, "beta": 115.34}, "sites": [["In", "2e", 0.0453, 0.25, 0.3262], ["In", "2e", 0.3027, 0.25, 0.0622], ["In", "2e", 0.652, 0.25, 0.6946], ["Sb", "2e", 0.2535, 0.25, 0.7597], ["Te", "2e", 0.0584, 0.25, 0.8202], ["Te", "2e", 0.2913, 0.25, 0.4271], ["Te", "2e", 0.4959, 0.25, 0.2721], ["Te", "2e", 0.6331, 0.25, 0.0557], ["Te", "2e", 0.8407, 0.25, 0.8986], ["Te", "2e", 0.8688, 0.25, 0.4021]]}}, "values": {"formation_energy_eV_per_atom": -0.285, "energy_above_hull_meV_per_atom": 62, "cohesive_energy_eV_per_atom": 2.86, "band_gap_eV": 0.17, "gap_is_direct": false, "least_direct_gap_eV": 0.38, "density_g_per_cm3": 6.28, "volume_Å3_per_atom": 32.59, "magnetic_order": "none", "formation_energy_with_spin_orbit_eV_per_atom": -0.281, "band_gap_with_spin_orbit_eV": 0.16, "least_direct_gap_with_spin_orbit_eV": 0.31, "dimensions_of_bonding": 1, "is_polar": false, "nearest_neighbours_Å": {"In–Te": 2.78, "Sb–Te": 2.9}, "neighbours": {"In1": "4 Te (1 at 2.78, 1 at 2.84 and 2 at 2.85 Å) [InTe₄, with angles of 93, 96, 115 and 135°]", "In2": "6 Te (5 at 2.89 to 2.99 and 1 at 3.39 Å)", "In3": "5 Te (1 at 2.83, 2 at 2.97 and 2 at 2.99 Å) [InTe₅ square pyramid]", "Sb": "5 Te (1 at 2.90, 2 at 3.00 and 2 at 3.18 Å) [SbTe₅ square pyramid]", "Te1": "3 In (2 at 2.85 and 1 at 3.39 Å), 1 Sb at 2.90 Å and 1 Te at 3.35 Å", "Te2": "3 In (1 at 2.78 and 2 at 2.99 Å)", "Te3": "3 In (1 at 2.89 and 2 at 2.97 Å)", "Te4": "2 In at 2.99 Å and 2 Sb at 3.18 Å", "Te5": "3 In (1 at 2.83 and 2 at 2.97 Å) and 1 Te at 3.35 Å", "Te6": "1 In at 2.84 Å and 2 Sb at 3.00 Å"}, "shortest_distances_of_other_pairs_Å": {"In–In": 3.84}, "lowest_mixture_of_other_formulas": [{"formula": "In2Te3", "space_group": "Cc", "share_of_atoms": 0.75, "formation_energy_eV_per_atom": -0.42, "structure_is_from": "our own calculations"}, {"formula": "Sb2Te3", "space_group": "R-3m", "share_of_atoms": 0.25, "formation_energy_eV_per_atom": -0.128, "structure_is_from": "the Materials Project"}], "energy_above_that_mixture_meV_per_atom": 62}, "notes_on_the_results": {"notes": ["DFT reaches this structure both by itself and after a learned potential has taken the relaxation's first steps. No distortion of lower symmetry was looked for, except any that an order of spins or orbitals brings, so the crystal may be unstable against one.", "With a gap as narrow as this crystal's, r²SCAN+rVV10 can put the wrong valley lowest, as it does in Ge.", "Through its 4 Te, In1 shares edges with 2 Sb, and corners with 6 In (In–Te–In 96 to 131°). Through its 6 Te, In2 shares a face with 1 Sb, edges with 4 In, and corners with 2 In (In–Te–In 131°) and 2 Sb. Through its 5 Te, In3 shares edges with 4 In, and corners with 2 In (In–Te–In 101°). Through its 5 Te, Sb shares a face with 1 In, edges with 2 In and 2 Sb, and corners with 2 In.", "The strongest bonds, judged by their lengths, form chains, and the shortest contact between those is Te–Te at 3.65 Å.", "No moments survive from a start with parallel spins.", "The band gap is indirect, from a point near k = (0.15, 0.2, −0.21) to a point near k = (0.21, 0, −0.17). At their nearest, the two edges' k-points lie 0.29 Å⁻¹ apart. The least direct gap lies at a point near k = (0.19, 0, −0.17). Here k is in the reciprocal axes of the conventional cell.", "Spin–orbit coupling changes the gap by at most a third, and on average narrows the direct gaps by under a third of the least one, so the bands are taken not to be inverted by it. Its band edges weren't searched for again with spin–orbit coupling, so its gap with that may be too wide."]}, "run_times": {"relaxation_and_ground_state": ["The learned potential PET-MAD, first guess at the structure, which DFT may not use (20 atoms): 16 s on 4 vCPUs (AMD EPYC).", "r²SCAN+rVV10 single point, 3 runs (20 atoms, 18 k-points, spin-polarised): from 11 s (light settings) to 20 s on 16 vCPUs (AMD EPYC), summing to 45 s.", "r²SCAN+rVV10 single point, 2 runs (20 atoms, 18 k-points): 16 s (light settings) and 16 s on 4 vCPUs (AMD EPYC).", "r²SCAN+rVV10 relaxation, 4 runs (20 atoms): from 13 s (18 k-points, 7 steps) to 44 s (32 k-points, 11 steps) on 16 vCPUs (AMD EPYC), summing to 88 s.", "r²SCAN+rVV10 single point with band energies, 3 runs (20 atoms, 40 k-points): from 17 s (bands at 27 k-points) to 32 s (bands at 83 k-points) on 16 vCPUs (AMD EPYC), summing to 69 s.", "r²SCAN+rVV10+SOC single point with band energies (20 atoms, 18 k-points, bands at 13 k-points): 35 s on 16 vCPUs (AMD EPYC).", "Together these used 66 vCPU-minutes."]}}